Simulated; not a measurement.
{"material": "amorphous Ge₂₁In₂₀P₁₂Se₄₇", "nominal_atomic_percent": {"Ge": 21.0, "In": 20.0, "P": 12.0, "Se": 47.0}, "how_its_cells_were_made": "A learned potential (a NEP) cooled 6 melts of about 100 atoms (starting temperature 1200 K) at 0.7 K/ps, under 0.3 GPa, and another, PET-MAD, annealed them. VASP, in r²SCAN+rVV10 without spin, then relaxed each glass's atoms and volume at 0 K. The melts were cooled under a load, which was chosen to bring six trial glasses near their measured densities. So fast a quench leaves more disorder than a real glass has, and the composition may really crystallise or unmix.", "cell": "Number 6 of 6. One cell's values scatter about the glass's.", "atoms_in_the_cell": {"Ge": 21, "In": 20, "P": 12, "Se": 47}, "structure": {"method": "A learned potential's quench, last relaxed in r²SCAN+rVV10 by our DFT code.", "cubic_cell_side_angstrom": 13.866, "positions_angstrom": {"Ge": [[7.24, 2.09, 12.28], [5.03, 8.51, 1.32], [8.02, 6.77, 6.53], [6.11, 1.57, 5.74], [9.54, 13.46, 8.98], [10.98, 1.09, 6.9], [11.5, 9.5, 5.2], [6.65, 12.31, 13.27], [2.06, 11.83, 11.95], [3.53, 9.21, 13.25], [13.22, 9.56, 13.4], [12.19, 6.82, 2.77], [9.18, 9.31, 1.86], [4.22, 1.54, 4.19], [2.23, 7.95, 4.25], [4.65, 0.7, 1.93], [10.61, 1.7, 3.09], [12.73, 1.29, 1.96], [1.89, 11.77, 2.08], [4.2, 10.76, 2.32], [2.46, 5.67, 8.89]], "In": [[5.75, 5.19, 5.67], [6.14, 6.06, 9.43], [8.62, 9.22, 9.67], [2.65, 1.26, 7.93], [5.89, 0.33, 9.2], [8.35, 6.99, 12.63], [13.75, 7.71, 10.98], [0.71, 3.9, 0.96], [7.05, 12.04, 4.02], [3.23, 12.04, 6.12], [12.95, 12.6, 9.4], [4.05, 5.54, 12.26], [8.63, 5.3, 3.28], [10.74, 5.64, 9.99], [13.48, 3.08, 9.07], [2.66, 0.52, 12.17], [11.34, 4.17, 13.54], [10.03, 12.35, 12.35], [13.56, 5.82, 6.61], [4.83, 4.57, 1.91]], "P": [[1.56, 10.51, 13.86], [0.8, 9.8, 3.28], [10.86, 12.28, 1.98], [11.2, 13.07, 5.32], [13.57, 10.84, 4.89], [10.3, 11.26, 6.29], [11.18, 10.19, 2.83], [5.77, 12.51, 1.82], [13.0, 12.83, 2.2], [9.78, 13.32, 3.62], [12.94, 9.14, 2.02], [13.25, 13.01, 4.41]], "Se": [[11.45, 10.74, 8.2], [7.28, 13.44, 6.27], [9.31, 4.48, 11.98], [5.13, 3.99, 10.54], [7.64, 3.33, 5.45], [10.51, 8.05, 11.09], [3.04, 3.73, 13.84], [8.14, 1.52, 9.7], [12.93, 2.03, 13.55], [11.57, 4.49, 7.67], [6.24, 6.35, 3.36], [5.04, 2.45, 7.72], [13.08, 6.0, 0.48], [8.49, 10.21, 13.68], [9.56, 7.05, 1.2], [5.3, 0.44, 11.82], [4.77, 10.54, 4.73], [2.51, 0.42, 0.92], [1.94, 2.17, 10.32], [0.39, 6.19, 4.11], [3.61, 3.83, 4.23], [13.06, 4.71, 11.09], [0.34, 2.66, 3.18], [3.78, 12.7, 8.63], [8.21, 11.71, 10.47], [12.48, 11.88, 13.05], [13.47, 0.73, 7.68], [11.12, 2.77, 5.12], [11.28, 0.29, 10.65], [4.43, 6.61, 7.46], [9.52, 3.35, 1.7], [4.3, 10.94, 11.75], [1.52, 3.91, 7.29], [2.92, 7.24, 1.96], [8.54, 0.21, 13.67], [0.83, 7.48, 8.18], [9.98, 6.45, 5.12], [8.16, 9.11, 7.18], [6.23, 2.31, 1.37], [0.96, 10.84, 6.72], [2.79, 7.64, 11.54], [2.36, 0.52, 5.28], [0.9, 10.9, 10.07], [8.45, 5.37, 8.5], [6.57, 8.12, 11.01], [6.11, 5.88, 13.78], [7.88, 9.56, 3.78]]}}, "density": {"method": "The volume that VASP's r²SCAN+rVV10 gave after the learned potential's quench.", "known_error": "It was about 4% under the measured density in 32 chalcogenide glasses and films.", "g_per_cm3": 4.92}, "thermal_conductivity": {"method": "Calculated by the harmonic theory of Allen and Feldman, in r²SCAN+rVV10 without spin, by our plane-wave PAW DFT code. That relaxed the cell's atoms again at its volume, to 0.003 eV/Å, and found its force constants by perturbation theory, at 300 eV and Γ. They were interpolated to 4×4×4 wavevectors, with the long-ranged forces of the Born charges. A mode's diffusivity sums its couplings to the others by the heat flux, and we gave that sum's delta function a Gaussian's standard deviation of 0.44 meV, which is four spacings of the lower half of the modes. The modes have Bose–Einstein statistics, and the structure is frozen at every temperature. Anharmonicity, the long free paths of sound waves, any electrons' heat and a film's interfaces are left out.", "known_error": "It usually reads low, and it failed its check on changes. For about 35 chalcogenide glasses and films at room temperature, it gave a median of about 0.75 of the measured value, and 0.6 to 1.15 for eight in ten. Most bulk selenides read about 0.7, as did Ge₂Sb₂Te₅, the best-measured film, while one laboratory's films and two Te-rich glasses mostly read high. It followed the changes among bulk Ge–Ga–Se glasses, but among like tellurides it did worse than assuming none. Other temperatures are unchecked, and many such glasses soften or crystallise below 600 K.", "at_300_k_w_per_m_k": 0.206, "along_x_y_and_z_at_300_k_w_per_m_k": [0.21, 0.182, 0.226], "by_temperature_w_per_m_k": {"100 K": 0.179, "150 K": 0.195, "200 K": 0.201, "250 K": 0.204, "300 K": 0.206, "400 K": 0.208, "500 K": 0.209, "600 K": 0.209}}, "dielectric_response": {"method": "Perturbation theory in r²SCAN+rVV10 by our DFT code, on one shifted k-point, with the ions' part from the harmonic modes at Γ. One soft mode can dominate that part in a cell.", "known_error": "These weren't checked against measurements, and defect levels in a quenched cell's gap can inflate them. In 99 chalcogenide cells the electronic constant was a median 6% above that of a method in VASP, and the static one 9%. In this cell, the program warned that the k-points may be too few for this response.", "electronic_dielectric_constant": 10.5, "static_dielectric_constant": 22.7, "mean_born_charges_e": {"Ge": 1.96, "In": 3.22, "P": -0.29, "Se": -2.17}}, "run_times": ["r²SCAN+rVV10 relaxation, perturbation theory with a field and Allen–Feldman sums in our DFT code (100 atoms): 849 s on 16 vCPUs (AMD EPYC)."]}